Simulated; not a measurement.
{"formula": "Rb3LiPa2Te6", "space_group": "C2/m", "property": "altermagnetism and spin splitting", "method": {"name": "r²SCAN+rVV10", "program": "dft", "known_error": "Its classing of a given order agreed with a second analysis for all 137 antiferromagnets in our tests, so it is as sure as the calculated order and structure."}, "notes": ["The values leave out spin–orbit coupling.", "The remaining notes are on the crystal's structure and ground state.", "Few compounds of Pa have been made, so a missing competing phase is likelier than usual.", "A partly filled 5f shell has several states in r²SCAN, and a calculation can end in one that is up to 0.1 eV per atom above the lowest, with another gap and another ranking of the magnetic orders.", "The moments on protactinium are the spins alone, without the orbital moment, which opposes the spin and is usually as large or larger. The real moments on protactinium, and their order, may be quite different, or they may vanish.", "With moments on an open 5f shell, the gap in r²SCAN+rVV10 was typically one to two thirds of HSE06's in our tests, both without spin–orbit coupling, which may narrow them.", "With spin–orbit coupling a gap in r²SCAN+rVV10 is usually too narrow, so it needn't be nearer the real one than the gap without.", "r²SCAN+rVV10 can choose the wrong magnetic order, or give one to a crystal that really has none."], "structure": {"cell": {"a": 7.884, "b": 13.661, "c": 8.777, "beta": 107.33}, "sites": [["Rb", "2a", 0, 0, 0], ["Rb", "4g", 0, 0.338, 0], ["Li", "2d", 0, 0.5, 0.5], ["Pa", "4h", 0, 0.1672, 0.5], ["Te", "4i", 0.2268, 0, 0.6996], ["Te", "8j", 0.2381, 0.3294, 0.7026]], "relaxed_in": "r²SCAN+rVV10", "starting_structure": "a calculated one from the Alexandria database"}, "values": {"is_altermagnet": false, "largest_spin_moment_within_a_sphere_μB": 1.07}, "ground_state": {"method": "r²SCAN+rVV10", "program": "dft", "energy_above_hull_meV_per_atom": 15, "magnetic_order": "antiferromagnetic"}, "notes_on_the_results": {"notes": ["In the calculated order, spins are opposed in all of the Pa–Pa pairs at 4.55 Å and in all at 4.57 Å. The real crystal's pattern can be another.", "It isn't an altermagnet, since an inversion takes one spin's atoms to the other's, which makes the two spins' bands the same at every k-point. None of the orders that were searched is one."]}}